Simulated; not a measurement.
{"material": "Fd-3m Ti₂C(100) on Fm-3m YPo(100)", "family": "joints between two conductors", "design": {"substrate": "YPo", "film": "Ti2C", "fit": 1}, "method": "One abrupt interface between two stoichiometric slabs in vacuum, at 0 K, with the film strained to the substrate. Indices are on the axes of each space group's standard setting. Each crystal was relaxed beforehand in r²SCAN+rVV10 in VASP. The learned potential PET-MAD ranked its faces and endings, and with D3 chose the arrangement, and but for magnetic metals and some other magnets set the film's thinning and inner displacements and each slab's far face, which DFT holds as they are. r²SCAN+rVV10 in our DFT code (PAW, 480 eV, dipole correction) relaxed up to 6 Å on each side of the interface, and the same atoms of each slab alone, for up to three pairs of endings. The values are those of the pair with the highest work of separation less the cost of its two cuts, which is the potential's less what the bare slabs gain in DFT.", "check_against_measurements": {"summary": "The works were compared with published values for 30 pairs. The 6 pairs of solid elements, whose values rest on estimated surface energies, were 0.27 J/m² off (root mean square), but the 24 of a metal on a carbide, nitride or boride, mostly measured as liquid drops and then raised by 28% (the median by which the solid metals' calculated surface energies exceed their liquids' measured surface tensions), were 1.3 J/m² too high on average, and their differences hardly beat predicting none (1.15 against 1.26 J/m²). The work functions of 41 faces, nearly all of elements, were 0.31 eV off, and 0.11 eV too low on average. Works between other compounds, and the distance, are unchecked. About a fifth of the library was added after this comparison: most of its magnets, ordered alloys and semimetals, every crystal of over 24 atoms, and those with Pr, Nd or a noble gas.", "properties": {"work of separation": {"bar": "missed, with an error in a change of 1.18 J/m², against a bar of 0.45 and 1.44 for predicting no change", "least_change_taken_as_resolved": "1.45 J/m²"}, "contact potential": {"bar": "missed, with an error in a change of 0.41 eV, against a bar of 0.30 and 0.82 for predicting no change", "least_change_taken_as_resolved": "0.45 eV"}}}, "warnings": ["Nothing tests how far the two crystals would react in time, or whether this interface could be grown. Other faces, endings or oxygen contents can give very different values."], "caution": "Some of these results are doubtful; see the notes after them.", "substrate": {"formula": "YPo", "space_group": "Fm-3m", "lattice_lengths_A": [6.305, 6.305, 6.305], "face": "(100)", "cells_in_the_ending": 1, "outer_planes_before_relaxing": "YPo, YPo at 3.2 Å", "on_the_relaxed_bare_face": "each element's outermost atom lies at a depth of 0.0 Å for Po and 0.9 Å for Y", "bare_work_function_eV": 3.35}, "film": {"formula": "Ti2C", "space_group": "Fd-3m", "lattice_lengths_A": [8.612, 8.612, 8.612], "face": "(100)", "cells_in_the_ending": 1, "outer_planes_before_relaxing": "Ti₄C₂, Ti₄C₂ at 2.2 Å", "on_the_relaxed_bare_face": "each element's outermost atom lies at a depth of 0.0 Å for C and 0.1 Å for Ti", "note": "The lattice lengths are the unstrained crystal's, and the bare levels the strained film's.", "bare_work_function_eV": 3.76}, "fit": "1 cell of Ti₂C(100) on 2 of YPo(100), with [01-1] along [001], in 39.8 Å² and 52 atoms; the film is strained by +3.5% and +3.5% in the plane and −5.3% along its normal", "values": {"work_of_separation_J_per_m2": 1.35, "shortest_distance_across_A": 2.54, "contact_potential_eV": 0.41}, "standard_errors": {}, "definitions": {"work_of_separation_J_per_m2": "The energy to part the interface into two relaxed slabs, with the film still strained.", "shortest_distance_across_A": "The shortest distance between an atom of the substrate and one of the film.", "contact_potential_eV": "The film's work function less the substrate's, on the bare faces that join."}, "search": ["the learned potential PET-MAD, with D3's dispersion, relaxed 32 placings, and has a work of separation of 1.74 J/m² for this one", "YPo ends, before relaxing and in one cell of its face, in YPo, YPo at 3.2 Å", "Ti₂C ends, before relaxing and in one cell of its face, in Ti₄C₂, Ti₄C₂ at 2.2 Å"], "other_endings": [], "bonding": "shortest distance across 2.54 Å (C–Y, the film's atom first); contacts within 1.17 times their covalent radii and 0.7 Å of both atoms' shortest: C–Y 5.0 per nm² at 2.54–2.74 Å, Ti–Po 15.1 per nm² at 2.91–3.26 Å, Ti–Y 5.0 per nm² at 3.02–3.11 Å", "structure": {"cell_A": [[4.458, 4.458, 0.0], [-4.458, 4.458, 0.0], [0.0, 0.0, 35.84]], "symbols": "Y Po Y Po Y Po Y Po Y Po Y Po Y Po Y Po Ti Ti C C Ti Ti Ti Ti C C Ti Ti Ti Ti C C Ti Ti Ti Ti C C Ti Ti Ti Ti C C Ti Ti Ti Ti C C Ti Ti", "substrate_atoms": 16, "positions_from_the_learned_potential_A": [[-2.15, 6.71, 7.46], [0.07, 4.48, 6.57], [-4.38, 4.48, 9.7], [-2.16, 6.71, 10.53], [-1.94, 6.44, 13.7], [-0.0, 0.06, 13.25], [-3.99, 4.1, 16.49], [1.69, 2.86, 16.48], [-2.15, 2.25, 7.46], [-4.38, 4.48, 6.57], [0.08, 4.48, 9.7], [-2.16, 2.25, 10.53], [-2.21, 2.33, 14.03], [0.23, 4.33, 13.13], [-0.56, 5.08, 16.61], [-1.74, 1.9, 17.21], [2.78, 6.02, 28.96], [0.79, 4.03, 28.97], [0.68, 6.13, 29.27], [2.89, 3.92, 29.27], [-1.45, 6.25, 29.19], [0.56, 8.25, 29.19], [2.99, 3.81, 27.09], [0.57, 6.23, 27.09], [-3.8, 3.9, 27.17], [-1.55, 6.15, 27.17], [-1.66, 4.01, 27.24], [0.77, 1.57, 27.24], [-1.66, 6.04, 25.11], [-3.68, 4.01, 25.11], [0.67, 1.68, 25.18], [-1.56, 3.91, 25.18], [-1.46, 1.78, 25.23], [0.57, 3.8, 25.23], [-1.46, 3.8, 23.11], [0.56, 1.79, 23.11], [0.67, 3.91, 23.17], [-1.56, 1.68, 23.17], [2.8, 4.01, 23.22], [0.77, 6.03, 23.25], [2.8, 6.03, 21.13], [0.77, 4.01, 21.11], [0.67, 6.16, 21.2], [2.89, 3.9, 21.13], [-1.47, 6.23, 21.21], [0.56, 8.3, 21.18], [2.99, 3.74, 19.08], [0.57, 6.28, 19.18], [-3.81, 3.95, 19.0], [-1.49, 6.03, 19.06], [-1.7, 3.99, 19.36], [0.84, 1.58, 19.17]], "relaxed_positions_A": [[-2.15, 6.71, 7.46], [0.07, 4.48, 6.57], [-4.38, 4.48, 9.7], [-2.16, 6.71, 10.53], [-1.89, 6.44, 13.69], [0.02, 0.07, 13.22], [-4.01, 4.13, 16.49], [1.74, 2.83, 16.46], [-2.15, 2.25, 7.46], [-4.38, 4.48, 6.57], [0.08, 4.48, 9.7], [-2.16, 2.25, 10.53], [-2.23, 2.34, 13.98], [0.25, 4.32, 13.1], [-0.52, 5.06, 16.68], [-1.76, 1.92, 17.2], [2.77, 6.02, 29.07], [0.78, 4.03, 29.07], [0.67, 6.13, 29.38], [2.88, 3.91, 29.38], [-1.46, 6.25, 29.3], [0.55, 8.25, 29.29], [2.98, 3.81, 27.19], [0.56, 6.23, 27.19], [-3.81, 3.9, 27.27], [-1.56, 6.15, 27.28], [-1.67, 4.01, 27.34], [0.76, 1.57, 27.34], [-1.67, 6.03, 25.21], [-3.7, 4.01, 25.21], [0.66, 1.68, 25.28], [-1.57, 3.9, 25.28], [-1.47, 1.78, 25.33], [0.56, 3.8, 25.33], [-1.46, 3.8, 23.21], [0.56, 1.78, 23.22], [0.66, 3.9, 23.24], [-1.57, 1.68, 23.25], [2.79, 4.0, 23.25], [0.76, 6.03, 23.28], [2.8, 6.04, 21.19], [0.77, 4.0, 21.16], [0.65, 6.16, 21.23], [2.89, 3.91, 21.16], [-1.48, 6.24, 21.2], [0.55, 8.31, 21.18], [2.97, 3.73, 19.08], [0.59, 6.29, 19.21], [-3.83, 3.97, 19.01], [-1.47, 6.01, 19.06], [-1.72, 3.98, 19.34], [0.85, 1.61, 19.11]], "largest_force_eV_per_A": 0.025}, "notes_on_the_results": {"warnings": ["In the joined cell, through much of the slab of YPo, some distances between neighbours have changed by about 0.4 Å beyond any strain, so it may no longer have the structure that is named."]}, "run_times": ["structure search with the learned potential PET-MAD and D3 (52 atoms): 70 s on 16 vCPUs (Intel Xeon).", "r²SCAN+rVV10 relaxation of a slab in our DFT code, 2 runs (16 to 52 atoms): 61 to 829 s each on 16 vCPUs (Intel Xeon).", "r²SCAN+rVV10 single point of a slab in our DFT code, 2 runs (16 to 52 atoms): 49 to 599 s each on 16 vCPUs (Intel Xeon).", "r²SCAN+rVV10 relaxation of a slab in our DFT code (36 atoms): 68 s on 16 vCPUs (Intel Xeon).", "r²SCAN+rVV10 single point of a slab in our DFT code (36 atoms): 44 s on 16 vCPUs (Intel Xeon)."]}